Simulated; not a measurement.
{"formula": "C2H6MnO6S", "space_group": "Fddd", "property": "band gap and magnetic moments under pressure", "method": {"name": "r²SCAN+U+rVV10 (U = 1.7 eV on Mn), from cells of slightly less and more volume with the shape and atoms relaxed, at 0 K", "program": "dft", "known_error": "In our tests of r²SCAN on nine mostly stiff crystals without moments, the gap's dE/d ln V was on average 1.0 eV from the measured one and its dE/dP 7 meV per GPa, though a soft crystal's error per GPa can be many times that, and those tests say nothing of a magnet's slopes."}, "notes": ["The remaining notes are on the crystal's structure and ground state.", "In our tests on oxides of divalent Mn or Ni, the gap in r²SCAN with a U was mostly too narrow, by up to 1.8 eV.", "r²SCAN+U+rVV10 can choose the wrong magnetic order, or give one to a crystal that really has none."], "caution": "Some of these results are doubtful; see the notes after them.", "structure": {"origin_choice": 2, "cell": {"a": 12.4, "b": 13.264, "c": 13.998}, "sites": [["Mn", "16g", 0.125, 0.125, 0.3071], ["H", "32h", 0.0182, 0.3615, 0.7748], ["H", "32h", 0.0554, 0.0233, 0.5945], ["H", "32h", 0.0784, 0.2769, 0.4367], ["C", "32h", 0.0107, 0.282, 0.7939], ["O", "32h", 0.0468, 0.35, 0.1766], ["O", "32h", 0.0663, 0.0279, 0.1947], ["O", "32h", 0.106, 0.0011, 0.4084], ["S", "16f", 0.125, 0.2862, 0.125]], "relaxed_in": "r²SCAN+U+rVV10 (U = 1.7 eV on Mn)", "starting_structure": "a measured one from the Crystallography Open Database"}, "values": {"gap_slope_with_pressure_meV_per_GPa": null, "gap_slope_with_log_volume_eV": null, "least_direct_gap_slope_with_log_volume_eV": null, "log_moment_slope_with_log_volume": 0.01, "hydrostatic_bulk_modulus_GPa": 34.0}, "ground_state": {"method": "r²SCAN+U+rVV10", "program": "dft", "energy_above_hull_meV_per_atom": 138, "band_gap_eV": 5.19, "magnetic_order": "antiferromagnetic"}, "notes_on_the_results": {"notes": ["With 2% less and more volume (steps of 0.02 in ln V), and the shape and atoms relaxed, in the same magnetic order, the pressure changes by +0.72 and −0.64 GPa, which is a bulk modulus of 34.0 GPa. Each 1% of volume changes a by 0.10%, b by 0.75% and c by 0.15%.", "The r²SCAN+U+rVV10 gap changes by +7 meV when squeezed and by −18 meV when stretched. Those make no single slope. The squeezed side alone gives a dE/d ln V of −0.36 eV and the stretched side −0.89, and neither counts as a result.", "The least direct gap changes by +13 meV when squeezed and by −21 meV when stretched. Those make no single slope. The squeezed side alone gives a dE/d ln V of −0.63 eV and the stretched side −1.07, and neither counts as a result.", "The integral of the spin density's size, which is 0.31 μB per atom, changes by −0.01% when squeezed and by +0.01% when stretched, so d ln m/d ln V is 0.01."]}, "run_times": {"this_property": ["r²SCAN+U+rVV10 relaxation in a fixed cell, 6 runs (64 atoms, 4×4×4 k-mesh, spin-polarised): from 76 s (2 steps) to 2.5 min (6 steps) on 16 vCPUs (AMD EPYC), summing to 11 min.", "r²SCAN+U+rVV10 single point with band energies, 3 runs (64 atoms, 4×4×4 k-mesh, spin-polarised): from 56 s (bands at 23 k-points) to 68 s (bands at 37 k-points) on 16 vCPUs (AMD EPYC), summing to 3.2 min.", "Together these used 3.7 vCPU-hours."]}}